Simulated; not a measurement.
{"property": "adsorption energy", "adsorbate": "Cl2", "adsorbate_name": "chlorine", "adsorbate_formula": "Cl2", "surface": "Mo(110), with half a layer of O in threefold hollows (2×1)", "series": ["Adsorption of chlorinating gases on Mo(110), with half a layer of O in threefold hollows (2×1), changing the gas", "Adsorption of Cl2 on metals with adsorbed O, changing the metal, with its usual cover of O", "Adsorption of Cl2 on the metals, nitrides and oxides that meet in selective deposition, changing the surface"], "definition": "The energy of the slab with one adsorbate, less those of the relaxed clean slab and the free adsorbate, so that a negative one means binding. It has no zero-point, thermal or spin–orbit term.", "method": "Plane-wave PAW DFT, with a dipole correction and Gaussian smearing of 0.2 eV, extrapolated to none. r²SCAN+rVV10 relaxed the slabs at a cutoff of 570 eV with a Γ-centred 3×3 mesh. rev-vdW-DF2, vdW-DF2 and RPBE each relaxed the lowest structure and its references again, with no search of its own (so a looser form may be lower in it) and with the slab scaled to its own lattice, at 510 eV (570 for vdW-DF2). The free adsorbate is in a box, at Γ with 0.01 eV of smearing. The DFT code's cutoffs are the middle of a smooth edge, and its single points have its search for lower electronic states. The slab's runs have no spin.", "slab": "The slab was cut from the bulk crystal, with 4 atomic layers. The lowest 2 are held at the bulk's places. Its cell has 64 Mo and 8 O, and one adsorbate on one side, which is 0.89 per nm².", "search": "The learned potential PET-MAD with D3 and another learned potential proposed poses from 208 starts and 24 further moves. DFT took a few steps in 18 trials, and went on to relax 8. The search was for the whole molecule, and didn't look for its reactions, whose products may lie much lower. Starts were put in contact, so a barrier may lie between the gas and a structure here.", "known_errors": "This sort of face wasn't checked against measurements. On others r²SCAN+rVV10 mostly bound small adsorbates too strongly, with mean errors of 23% for atoms, radicals and CO on bare metals, 31% for other molecules there and 41% on bare conducting compounds. Against the RPA on its own structures, on Cu, Ru, Mo and TiN, r²SCAN+rVV10 bound molecules more strongly by 0.42 eV on average (44%, in 38 cases), and atoms and radicals by 0.45 eV (12%, in 17). rev-vdW-DF2 did so by 21% and 13%. In 70 random cases, two searches that were at least as thorough as this one differed by over 0.05 eV in five (by up to 1.2 eV, or about 50%), and in a sixth only one of them found a minimum with the molecule whole. So a lower structure is missed in a few per cent or more. In 25 cases, 1.3 to 2 times the area moved the energy by 0.02 eV on average (1%), and 0.19 at most. On ten metallic faces two more held layers moved CO's and O's energies by 0.06 eV on average (2%), and by 0.13 at most.", "notes": ["The pattern of O is borrowed from W(110)."], "outcome": "No start stayed whole when DFT relaxed it, even one that began with no bond to the surface, so there is no value for the whole adsorbate. The rest is for the lowest product of those starts or of the same at other sites, which needn't be the lowest that there is.", "energy_of_that_product_eV": {"r²SCAN+rVV10": -5.41, "rev-vdW-DF2": -4.92, "vdW-DF2": -4.32, "RPBE": -3.93}, "agreement": "The 4 functionals agree on the sign. They span 1.48 eV, or 27% of r²SCAN+rVV10's value.", "in_r²SCAN+rVV10": {"geometry": {"about": "A bond here is a distance within 0.4 Å of the sum of two covalent radii, or 0.3 Å with H.", "binding": "It is split into 2 × Cl (bonded to the surface's Mo). Within the adsorbate 1 Cl–Cl bond opened.", "bonds_to_the_surface": {"adsorbate Cl to surface Mo (which had 1 O among its neighbours)": {"ang": [2.48, 2.48, 2.65, 2.65], "bond_index_ICOBI": [0.35, 0.35, 0.24, 0.24]}, "adsorbate Cl to surface Mo (which had 2 O among its neighbours)": {"ang": [2.56, 2.56], "bond_index_ICOBI": [0.27, 0.27]}}, "height_of_its_lowest_Cl_over_the_outermost_O_ang": 0.83, "largest_move_in_the_slab_but_for_H_ang": {"Mo": 0.13}, "shortest_distance_to_its_periodic_images_ang": 5.45}, "rVV10's_term_within_the_whole_eV": -0.4, "bader_charges_e": {"net_on_the_adsorbate's_atoms": -1.09, "at_its_closest_bonds_before_and_after": {"surface Mo (which had 2 O among its neighbours)": [0.62, 0.74], "adsorbate Cl": [0.0, -0.54], "surface Mo (which had 1 O among its neighbours)": [0.37, 0.56]}}, "dipole_of_the_free_adsorbate_debye": 0.0, "work_function_clean_and_covered_eV": [5.17, 5.26], "d_band_centre_of_the_clean_site_from_the_fermi_level_eV": {"Mo": -0.37}, "other_relaxed_structures": [{"binding": "It is split into 2 × Cl (bonded to the surface's Mo). Within the adsorbate 1 Cl–Cl bond opened.", "energy_from_the_same_zero_eV": -5.14}], "structure": {"about": "In Å, from the slab's nearest atom, with z along the outward normal.", "cell_ang": [[10.891, 0.0, 0.0], [-3.63, 10.268, 0.0], [0.0, 0.0, 25.0]], "adsorbate": ["Cl -3.07 6.06 1.92", "Cl -1.26 0.92 1.92"], "nearest_atoms_of_the_slab": ["Mo 0.00 0.00 0.00", "Mo -1.82 5.13 0.00", "Mo -4.50 5.15 0.00", "Mo -2.69 0.02 0.00", "Mo -2.82 7.84 -0.02", "Mo -1.00 2.70 -0.02", "O 1.48 0.91 1.10", "O -0.34 6.04 1.10", "O -5.97 6.09 1.08", "O -4.15 0.96 1.08", "O 0.54 3.50 1.10", "O -1.28 8.64 1.10", "O -5.03 3.49 1.11", "O -3.21 -1.65 1.11", "Mo -5.44 7.72 -0.04", "Mo -3.63 2.59 -0.04"]}}, "as_the_other_functionals_relaxed_it": {"rev-vdW-DF2": {"lattice_longer_by_percent": 0.1, "bond_from_its_Cl_to_Mo_ang": 2.48}, "vdW-DF2": {"lattice_longer_by_percent": 2.7, "bond_from_its_Cl_to_Mo_ang": 2.56}, "RPBE": {"lattice_longer_by_percent": 1.0, "bond_from_its_Cl_to_Mo_ang": 2.5}}, "orbital_levels_from_the_vacuum_eV": {"about": "An empty level within 1.2 eV of the vacuum is left out.", "r²SCAN+rVV10": {"free_adsorbate": {"highest_filled": -7.58, "lowest_empty": -4.12}}}, "runs_below": "They are those on the slab with its adsorbate, and any that ran out of memory. The references' had like inputs, and are left out with their warnings. The first steps were stopped after six on purpose, which the DFT code can call a failure.", "run_times": ["relaxations with a learned potential, and not DFT (74 atoms): 12 s on one shared H100.", "search for poses with the learned potential PET-MAD-S 1.6.0 and D3 (74 atoms): 493 s on 16 vCPUs (AMD EPYC).", "r²SCAN+rVV10 first steps from several poses in the DFT code, 5 runs (74 atoms): 750 to 2,966 s each on 8 vCPUs (AMD EPYC, Intel Xeon).", "r²SCAN+rVV10 relaxation, 7 runs (74 atoms): 247 to 2,004 s each on 8 vCPUs (AMD EPYC, Intel Xeon).", "run in the DFT code that needed more memory, 2 runs: 399 to 453 s each on 8 vCPUs (AMD EPYC).", "r²SCAN+rVV10 single point (74 atoms): 567 s on 16 vCPUs (Intel Xeon).", "r²SCAN+rVV10 single point (74 atoms): 269 s on 8 vCPUs (AMD EPYC).", "rev-vdW-DF2 relaxation (74 atoms): 157 s on 8 vCPUs (AMD EPYC).", "rev-vdW-DF2 single point (74 atoms): 79 s on 8 vCPUs (AMD EPYC).", "vdW-DF2 relaxation (74 atoms): 264 s on 8 vCPUs (AMD EPYC).", "vdW-DF2 single point (74 atoms): 135 s on 8 vCPUs (AMD EPYC).", "RPBE relaxation (74 atoms): 213 s on 8 vCPUs (AMD EPYC).", "RPBE single point (74 atoms): 98 s on 8 vCPUs (Intel Xeon)."]}